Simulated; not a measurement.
{"formula": "LaCu4Si3", "space_group": "P4/mmm", "property": "electric field gradients and quadrupole couplings", "method": {"name": "r²SCAN", "program": "dft", "known_error": "In our tests on 74 crystals, 83 quadrupole couplings of various elements lay typically 10% from the measured ones, and within 25% four times in five, though small ones can be far off."}, "notes": ["The gradients are for atoms at rest. Vzz is the tensor's principal value of largest size. A coupling is the size of eQVzz/h, for the isotope's tabulated quadrupole moment Q (Stone, IAEA, INDC(NDS)-0833, 2021). A site's number counts its element's sites in the structure's order."], "caution": "Some of these results are doubtful; see the notes after them.", "structure": {"cell": {"a": 4.091, "c": 7.546}, "sites": [["La", "1a", 0, 0, 0], ["Cu", "4i", 0, 0.5, 0.3293], ["Si", "1b", 0, 0, 0.5], ["Si", "2h", 0.5, 0.5, 0.1595]], "relaxed_in": "r²SCAN", "starting_structure": "a calculated one from the Alexandria database"}, "values": {"sites": {"La": {"Vzz_1e21_V_per_m2": 4.09, "asymmetry": 0.0, "isotope": "139La", "quadrupole_coupling_size_MHz": 20.4, "highest_NQR_line_MHz": 4.36}, "Cu": {"Vzz_1e21_V_per_m2": 1.97, "asymmetry": 0.72, "Vzz_axis": "at right angles to c", "isotope": "63Cu", "quadrupole_coupling_size_MHz": 10.5, "highest_NQR_line_MHz": 5.68}, "Si1": {"Vzz_1e21_V_per_m2": 1.66, "asymmetry": 0.0}, "Si2": {"Vzz_1e21_V_per_m2": 1.62, "asymmetry": 0.0}}}, "ground_state": {"method": "r²SCAN", "program": "dft", "energy_above_hull_meV_per_atom": 69, "magnetic_order": "none"}, "notes_on_the_results": {"notes": ["By Löwdin's projections, Cu's d orbitals hold 9.69 electrons, and dxy + dx²−y² − (dxz + dyz)/2 − dz² is +0.02, with z along the axis of Vzz. These counts move charge from anions to cations, so they compare only between sites with like neighbours, and to about 0.03 electron. A positive imbalance makes Vzz more positive, but uneven p orbitals, which aren't counted, often outweigh it.", "At La, Si1 and Si2, a coarser mesh of k-points may change the gradient by up to a quarter, or by 0.04 × 10²¹ V/m² where it is small."]}, "run_times": {"this_property": ["r²SCAN single point with electric field gradients (8 atoms, 3,150 k-points): 12 s on 16 vCPUs (AMD EPYC).", "r²SCAN single point with electric field gradients (8 atoms, 1,452 k-points): 21 s on 4 vCPUs (AMD EPYC).", "r²SCAN single point (8 atoms, 720 k-points): 16 s on 4 vCPUs (AMD EPYC).", "Together these used 5.7 vCPU-minutes."]}}